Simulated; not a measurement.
{"formula": "Cs2Pb2ICl5", "space_group": "Amm2", "property": "refractive index and optical absorption", "method": {"name": "r²SCAN+rVV10 by independent particles, moved to HSE06's gap, without excitons, local fields, phonons or spin–orbit coupling", "program": "dft", "known_error": "In our tests on 54 crystals with direct gaps over 1.2 eV, it missed the refractive index measured below the gap by 3% on average, while Abbe numbers were about a quarter too high, and absorption near the edge was often only half the measured."}, "notes": ["If p, d or f levels of Pb and I form a band edge, spin–orbit coupling mixes them, which can shrink the spread between polarisations.", "The onsets share the error of HSE06's gap. In our tests on 56 compounds of Tl, Pb or Bi, HSE06 without spin–orbit coupling missed the measured gap by 0.5 eV on average, and was usually too wide.", "If this is a halide perovskite, its gap with the coupling is far too narrow: in our tests by 0.5 eV with germanium, and in static cubic cells by 1.1 to 2.1 with tin and 1.5 with lead.", "Coordinates of k are in the reciprocal axes of the conventional cell.", "The remaining notes are on the crystal's structure and ground state.", "Without spin–orbit coupling, the gap in r²SCAN+rVV10 of a halide of Tl or Pb is typically about 10% too narrow.", "With spin–orbit coupling a gap in r²SCAN+rVV10 is usually too narrow, so it needn't be nearer the real one than the gap without."], "caution": "Some of these results are doubtful; see the notes after them.", "structure": {"cell": {"a": 5.687, "b": 11.85, "c": 11.07}, "sites": [["Cs", "2a", 0, 0, 0], ["Cs", "2a", 0, 0, 0.4677], ["Pb", "4e", 0.5, 0.2366, 0.2214], ["I", "2b", 0.5, 0, 0.7701], ["Cl", "2b", 0.5, 0, 0.1794], ["Cl", "4d", 0, 0.222, 0.2222], ["Cl", "4e", 0.5, 0.1935, 0.4705]], "relaxed_in": "r²SCAN+rVV10", "starting_structure": "a calculated one, made by putting other elements into a structure from the Materials Project or the Crystallography Open Database and relaxing it with the learned potential PET-OMat"}, "values": {"refractive_index_at_long_wavelengths": 1.97, "electronic_permittivity": 3.89, "refractive_index_at_589_nm": 2.09, "refractive_index_at_589_nm_by_polarisation": {"along a": 2.04, "along b": 2.22, "along c": 1.99}, "birefringence_at_long_wavelengths": 0.153, "birefringence_at_589_nm": 0.234, "abbe_number": null, "onset_of_direct_absorption_at_1_per_μm_eV": 2.8, "onset_above_band_gap_eV": 0.05, "onset_of_direct_absorption_at_10_per_μm_eV": 3.47, "direct_absorption_at_589_nm_per_μm": 0, "efficiency_of_an_ideal_solar_cell_0.5_μm_thick_by_direct_absorption_percent": 7.1}, "ground_state": {"method": "r²SCAN+rVV10", "program": "dft", "energy_above_hull_meV_per_atom": 32, "magnetic_order": "none"}, "notes_on_the_results": {"notes": ["Every transition is moved up by 0.34 eV, which makes the least direct gap 2.75 eV, as in HSE06. That is also its band gap.", "The transition across r²SCAN+rVV10's least direct gap, at the zone-boundary point k = (0.5, 0, 0), is allowed: its Kane energy 2|p|²/m is 4.02 eV, as a mean over polarisations (0.00 along a, 12 along b and 0.00 along c). Another strong transition lies only 0.08 eV higher, and isn't counted.", "Some polarisation reaches 1 per μm at 2.75 eV, and at 3.01 eV all of them do, a spread of 0.26 eV. By axis, it is first reached at 2.85 eV along a, 2.75 eV along b and 3.01 eV along c.", "Up to 10 eV, the mean ε₂, smoothed by 0.1 eV, has peaks of 3.3 at 4.5 eV, 3.9 at 5.5 eV and 2.9 at 7.2 eV.", "The mean index rises by 0.1175 from 656 to 486 nm, for an Abbe number of 9.3, which doesn't count, since the crystal absorbs at or near those wavelengths.", "Sunlight (AM1.5G) offers 3.6 mA/cm² above the band gap of 2.75 eV, of which a film 500 nm thick on a mirror, with no reflection at its front, absorbs 3.1. With only the radiative loss of a perfect absorber with that gap, a film's efficiency would be 7.1%.", "Spin–orbit coupling, which is left out, narrows the least direct gap by 1.17 eV, and may move the onsets by as much. The absorption at 589 nm could then be much stronger. A solar cell's efficiency could be far from this one."]}, "run_times": {"this_property": ["HSE06 single point with band energies (10 atoms, 36 k-points, bands at 3 k-points): 20 s on 16 vCPUs (Intel Xeon).", "r²SCAN+rVV10 single point with independent-particle optics (10 atoms, 48 k-points, 12-point k-mesh for the optics, 113 bands, k·p interpolation between the k-points): 61 s on 4 vCPUs (Intel Xeon).", "r²SCAN+rVV10 single point with independent-particle optics (10 atoms, 48 k-points, 1 k-point for the optics, 22 empty bands): 46 s on 4 vCPUs (Intel Xeon).", "Together these used 12 vCPU-minutes."]}}